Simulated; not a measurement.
{"formula": "Ti2Ir5Pt", "space_group": "Pbam", "property": "optical response and colour of a metal", "method": {"name": "r²SCAN", "program": "dft", "known_error": "In our tests on 21 metals, its reflectance near 633 nm missed the measured one by 4 percentage points in the median, but by 19 to 28 in copper, TiN and AuAl₂, and in an earlier test by 38 in VN."}, "notes": ["The spectrum is that of independent particles, without local fields or spin–orbit coupling. The free electrons' damping isn't calculated, but taken as 0.1 eV. The transitions between bands are smeared by 0.1 eV, and their lifetimes, which would smooth peaks and dips, are left out.", "A reflectance is a flat surface's at normal incidence, and the colour is that of its mirror reflection in daylight. They and ε are means over polarisations. The film is free-standing and has that mean ε, and the sunlight is AM1.5G. The sphere is far smaller than the wavelength, and a value for a range is a mean over photon energy.", "The lowest plasmon is taken as the first energy at which ε₁ rises through zero with an ε₂ under 2, or under 5 if that zero is sharp."], "structure": {"cell": {"a": 5.451, "b": 10.911, "c": 3.867}, "sites": [["Ti", "4g", 0.2437, 0.1277, 0], ["Ir", "2b", 0, 0, 0.5], ["Ir", "4g", 0.2504, 0.3737, 0], ["Ir", "4h", 0.0008, 0.7518, 0.5], ["Pt", "2d", 0, 0.5, 0.5]], "relaxed_in": "r²SCAN", "starting_structure": "a guess, made by putting other elements into another crystal's structure, and relaxing or resizing it with learned potentials"}, "values": {"unscreened_plasma_energy_of_free_electrons_eV": 4.65, "least_unscreened_plasma_energy_over_polarisations_eV": 4.22, "polarisation_of_plasmon_and_onset": "along c", "lowest_plasmon_eV": null, "interband_onset_eV": null, "reflectance_percent": {"450 nm": 65, "550 nm": 62, "633 nm": 60, "650 nm": 59}, "permittivity_at_633_nm": {"ε1": 24, "ε2": 40}, "interband_ε2": {"0.5 eV": 68, "0.75 eV": 30, "1 eV": 34, "1.25 eV": 39, "1.5 eV": 26, "2 eV": 41, "3 eV": 41, "5 eV": 8.0}, "colour_CIELAB": {"L*": 83, "a*": 0, "b*": -3, "C*": 3}, "sunlight_absorbed_by_an_opaque_piece_percent": 38, "daylight_through_a_10_nm_film_percent": 8, "width_of_hyperbolic_range_eV": 0.0, "absorption_of_a_small_sphere_in_water_um2_per_um3": {"400 to 700 nm": 5.5, "700 to 1350 nm": 3.6}, "mean_interband_ε2_from_800_to_2500_nm": 36}, "ground_state": {"method": "r²SCAN", "program": "dft", "energy_above_hull_meV_per_atom": 0, "magnetic_order": "none"}, "notes_on_the_results": {"notes": ["The free electrons' plasma energy is 4.65 eV (4.6 along a, 4.2 along b and 5.1 along c). The plasmon is given for light polarised along c, where the crystal conducts best. That polarisation's ε₁ first rises through zero at 1.19 eV, but with an ε₂ of 32 that is too damped to count as a plasmon. That polarisation has no plasmon up to 24 eV.", "Up to 8 eV, the mean ε₂ of the transitions between bands has local peaks of 42 at 1.2 eV and 46 at 2.5 eV. For light polarised along c, the ε₂ of the transitions between bands is already over 1 at 0.3 eV, the lowest energy that is looked at, so no onset is given.", "Between 0.5 and 5 eV, a small sphere of it in water absorbs with its most prominent peak at 1.50 eV, where its cross-section for each volume is 4.8 μm² per μm³ and ε is 9.6 + 23i for the polarisation that absorbs most. By 5 eV that cross-section has risen further, to 47. The sphere's plasmon needs ε₁ near −3.5 and a small ε₂.", "From 0.84 eV to 1.19 eV, ε₁ is negative for one polarisation and positive for another, and that is the widest of several such stretches. But to count as hyperbolic it has to be larger in size than ε₂ in both, and no such range is 0.05 eV wide. Within that stretch it comes nearest at 1.00 eV, where ε is 20 + 33i along a, 17 + 33i along b and −5.3 + 42i along c."]}, "run_times": {"this_property": ["r²SCAN single point with independent-particle optics (16 atoms, 252 k-points, 126-point k-mesh for the optics, 281 bands, k·p interpolation between the k-points): 5.6 min on 4 vCPUs (AMD EPYC)."]}}